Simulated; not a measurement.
{"capacitor": "A film of wurtzite AlN (0001), 6 cation planes thick, at the polar bulk's lattice, between Ti-ended TiN(111) electrodes", "model": "It's a periodic stack at 0 K, which starts as one domain with abrupt, coherent interfaces, though the search may move their outermost anions. One slab of the electrode joins the film's top to the next image's bottom, which shorts the capacitor. The cell's area is 8.3 Å², each plane has 1 of the film's cations, and the electrodes are strained onto it. Unless a change is named, the film starts stoichiometric, in whole bilayers. Polarisation is counted from the flat, layered form's, so it points to the metal-polar face.", "method": "Plane-wave PAW DFT in VASP 6.6.1 at 520 eV, with 16 irreducible k-points, Gaussian smearing of 0.15 eV and no spin. For each face the learned potential PET-MAD proposed structures, from a basin-hopping search of the registry and the outermost atoms' places, at one orientation of the electrode. Where it found several low ones, they were ranked by three DFT steps each, in a film of 6 cation planes whose middle was held as in the bulk. The whole stack's atoms and its third cell vector were then relaxed in r²SCAN+rVV10, with PET-MAD proposing the steps. Every other method is a single point on that structure. A barrier is the distance from the Fermi level to the film's band edge, extrapolated to its outermost cations along the straight line of the electrostatic potential at its middle's atoms, whose slope is the field. In a polar (001) fluorite that line is fitted with a tail from each face, which falls to 31% a plane, so its field is the one that the middle would have without the faces' distortions. r²SCAN+rVV10's edges are those of a crystal that repeats the film's middle, on a Γ-centred mesh and without spin–orbit coupling. Each other method's edges are those, moved by its difference from r²SCAN+rVV10 in the bulk. r²SCAN+rVV10, PBEsol, LDA and RPBE, whose gaps are too small, are each self-consistent in the whole stack, as is TASK, whose gap is wider. The values with HSE06's edges keep r²SCAN+rVV10's potential and Fermi level in the stack. The polarisation is the Berry phase of the crystal that repeats the middle, and the displacement field adds the electrons' response to the film's field, by PBEsol's optical permittivity. A layer's offset is null where it lacks a fifth or more of the bulk's anions. A contact is a pair within 1.2 times the sum of its covalent radii, and isn't a bond where anions lie between two metals.", "known_errors": "These ideal interfaces miss our marks against measured ones, which are rough, oxidised and full of defects. Our 52 barriers with HSE06's edges are a mean of 0.6 eV (28%) off, counting three that we couldn't calculate as wholly wrong, and their changes between electrodes 0.47 eV (94%), with 71% of signs right. In GaN the Fermi level always came out too near the valence band, by up to 1.2 eV. In our own tests, HSE06 in the whole stack differed from its edges alone by a mean of 0.15 eV, and by up to 0.7 (25%). An electrode twice as thick moved two stacks' barriers by up to 0.07 eV (3%), and Quantum ESPRESSO matched VASP's PBEsol barriers to a mean of 0.01 eV (under 1%). The barriers' changes on switching also miss our mark. Eight are a mean of 0.7 eV (130%) from measured ones, which is worse than guessing no change. SrRuO₃'s screening length on BaTiO₃ is 2.1 and 3.4 times two measured ones. An electrode twice as thick moved two stacks' changes by 0.05 eV (14 and 10%). Faces of nearly the same energy can have very different barriers, and the search can miss a lower one. Between HfO₂, Hf₀.₅Zr₀.₅O₂ and ZrO₂ on one electrode, beyond the usual shift between those films, 30% of the barriers differed by over 0.25 eV (14% of their mean), and the worst by 2.5 eV, which can reverse the change on switching. So such a difference may come from the face that was found, and not from the film or electrode.", "numerical_checks": "The relaxation took 5 DFT points, and left a largest force of 0.023 eV/Å. A single point with spin ended with moments of up to 0.33 µB, on Ti, and an energy 0.017 eV a cell lower. A finer k-mesh moves PBEsol's barriers by up to 0.004 eV (0.1% of its gap), and the voltage across the film from 0.223 to 0.231 V (by 3%). Spin moves r²SCAN+rVV10's barriers by up to 0.178 eV (3.6% of its gap), and the voltage across the film from 0.313 to 0.155 V (by 50%).", "the_film's_bulk": {"lattice": "stress-free", "atoms_in_its_cell": 4, "that_cell's_r²SCAN+rVV10_edges_A": [3.101, 3.101, 4.968], "angles_deg": [90.0, 90.0, 120.0], "gaps_eV": {"r²SCAN+rVV10": 4.93, "PBEsol": 4.22, "LDA": 4.32, "RPBE": 4.34, "TASK": 6.01, "HSE06": 5.67}, "the_polar_phase's_r²SCAN+rVV10_polarisation_across_the_film_uC_per_cm2": 135.2, "its_PBEsol_optical_permittivity": 4.7}, "the_electrodes": {"crystal": "rock-salt TiN", "face": "Ti-ended TiN(111)", "r²SCAN+rVV10_bulk_a_b_c_A": [4.222, 4.222, 4.222], "principal_strains_to_fit_the_film_percent": [3.9, 3.9], "atomic_planes": 7, "atoms_in_its_first_plane": {"Ti": 1}}, "on_switching": {"about": "The downward state is the upward one inverted. Each polarity has its own lowest interfaces, so these include any change in their bonding or registry, which a real electrode may not follow. The effective screening length is ε₀ times the barrier's change over the displacement field's, and is negative where that bonding outweighs the imperfect screening.", "either_electrode": {"electron_barrier_with_the_polarisation_pointing_away_less_towards_it_eV": {"r²SCAN+rVV10": -0.31, "PBEsol": -0.22, "LDA": -0.21, "RPBE": -0.27, "TASK": -0.45, "the_methods_agree_in_sign": "yes", "PBEsol_on_a_finer_k-mesh": -0.23, "r²SCAN+rVV10_with_spin": -0.16}, "r²SCAN+rVV10_effective_screening_length_A": -0.01}}, "polarised_upwards": {"outcome": "It stays polar, with 101% of the bulk's polarisation across its middle.", "between_the_outermost_cation_planes_A": 12.48, "barriers_at_the_bottom_and_top_eV": {"HSE06's edges on r²SCAN+rVV10's line-up": {"for_electrons": [2.23, 2.54], "for_holes": [3.45, 3.14]}, "r²SCAN+rVV10": {"for_electrons": [2.13, 2.45], "for_holes": [2.81, 2.49]}, "PBEsol": {"for_electrons": [1.83, 2.05], "for_holes": [2.4, 2.18]}, "LDA": {"for_electrons": [1.95, 2.15], "for_holes": [2.39, 2.18]}, "RPBE": {"for_electrons": [1.87, 2.13], "for_holes": [2.48, 2.22]}, "TASK": {"for_electrons": [2.75, 3.2], "for_holes": [3.27, 2.82]}, "PBEsol_on_a_finer_k-mesh": {"for_electrons": [1.82, 2.06], "for_holes": [2.41, 2.18]}, "r²SCAN+rVV10_with_spin": {"for_electrons": [2.31, 2.47], "for_holes": [2.63, 2.47]}}, "upward_field_in_the_film_MV_per_cm": {"r²SCAN+rVV10": 2.5, "PBEsol": 1.8, "LDA": 1.7, "RPBE": 2.1, "TASK": 3.6}, "r²SCAN+rVV10_in_the_middle": {"upward_polarisation_of_its_structure_at_no_field_uC_per_cm2": 136.3, "upward_displacement_field_uC_per_cm2": 137.4, "strain_across_the_film_percent": 0.1}, "r²SCAN+rVV10_cation_planes_from_the_bottom": {"height_A": [0.0, 2.49, 4.97, 7.46, 9.95, 12.48], "cations'_offset_above_their_layer's_anions_A": [0.58, 0.59, 0.59, 0.6, 0.59, 0.63], "that_offset_in_the_bulk_A": [0.59, 0.59, 0.59, 0.59, 0.59, 0.59], "states_at_the_Fermi_level_per_eV_and_cation": [0.026, 0.0015, 0.00024, 0.00018, 0.0015, 0.0038], "cations'_mean_Bader_charge_e": [2.39, 2.4, 2.4, 2.4, 2.4, 1.46]}, "r²SCAN+rVV10_interfaces": {"bottom": {"outermost_cations_to_the_electrode's_first_plane_A": 2.62, "that_plane's_buckling_A": 0.0, "outermost_non-metals'_heights_beyond_those_cations_A": {"N": [0.58]}, "contacts_from_the_film_to_the_electrode": [{"pair": "N–Ti", "per_nm2": 12.0, "shortest_and_mean_A": [2.03, 2.03]}, {"pair": "Al–Ti", "per_nm2": 36.0, "shortest_and_mean_A": [3.17, 3.17]}], "Bader_charge_of_the_electrode's_nearer_half_e_per_nm2": 5.36, "outermost_non-metals'_mean_Bader_charges_e": {"N": -2.27}, "search": "PET-MAD relaxed 192 structures, and DFT tried 3. In J/m² over the chosen one they had 0.00, 0.07, 0.13 in r²SCAN+rVV10, roughly, and 0.00, 0.03, 0.15 on PET-MAD."}, "top": {"outermost_cations_to_the_electrode's_first_plane_A": 2.26, "that_plane's_buckling_A": 0.0, "outermost_non-metals'_heights_beyond_those_cations_A": {"N": [-0.63]}, "contacts_from_the_film_to_the_electrode": [{"pair": "Al–Ti", "per_nm2": 36.0, "shortest_and_mean_A": [2.88, 2.88]}], "the_film_is_reconstructed_here": "Its outermost cations lie up to 1.8 Å from the bulk's sites.", "Bader_charge_of_the_electrode's_nearer_half_e_per_nm2": 4.6, "outermost_non-metals'_mean_Bader_charges_e": {"N": -2.41}, "search": "PET-MAD relaxed 192 structures, and DFT tried 2. In J/m² over the chosen one they had 0.00, 0.14 in r²SCAN+rVV10, roughly, and 0.00, 0.27 on PET-MAD."}}, "r²SCAN+rVV10_structure": {"formula": "Al6N9Ti4", "cell_A": [[3.101, 0.0, 0.0], [-1.55, 2.685, 0.0], [-0.007, 1.796, 24.309]], "atoms_x_y_z_A": "Ti 0.00 1.78 -4.87; N 3.10 0.00 -3.66; Ti 1.54 0.90 -2.62; N 1.55 0.90 -0.58; Al 0.00 0.01 0.00; N 0.00 0.01 1.89; Al 1.55 0.90 2.49; N 1.55 0.90 4.38; Al 0.00 0.00 4.97; N 0.00 0.00 6.86; Al 1.55 0.90 7.46; N 1.55 0.89 9.35; Al -1.55 2.68 9.95; N -1.55 2.68 11.85; Al 0.00 1.79 12.48; Ti -1.55 2.68 14.74; N 1.55 0.89 15.86; Ti 0.00 1.79 17.02; N 3.10 0.00 18.24"}}, "notes_on_the_results": {"doubts": ["In this stack, spin moves r²SCAN+rVV10's barriers by up to 0.178 eV (3.6% of its gap), and the voltage across the film from 0.313 to 0.155 V (by 50%)."]}, "run_times": ["r²SCAN+rVV10 relaxation of the film's bulk crystal in VASP (4 atoms): 126 s on 32 vCPUs (AMD EPYC).", "r²SCAN+rVV10, PBEsol, LDA, RPBE, TASK band edges of the film's bulk crystal in VASP (4 atoms): 22 s on 32 vCPUs (AMD EPYC).", "HSE06 band edges of the film's bulk crystal in VASP (4 atoms): 49 s on 32 vCPUs (AMD EPYC).", "r²SCAN+rVV10 Berry phases and PBEsol optical permittivity of the film's bulk crystal in VASP (4 atoms): 206 s on 32 vCPUs (Intel Xeon).", "r²SCAN+rVV10 relaxation of an electrode's bulk crystal in VASP (8 atoms): 752 s on 16 vCPUs (AMD EPYC).", "search for an interface's structure with the learned potential PET-MAD, 2 runs (15 atoms): 55 to 58 s each on 32 vCPUs (AMD EPYC, Intel Xeon).", "first relaxation of a capacitor with the learned potential PET-MAD, 4 runs (19 atoms): 12 to 20 s each on 8 vCPUs (AMD EPYC).", "r²SCAN+rVV10 relaxation of a capacitor in VASP, with steps from PET-MAD, 5 runs (19 atoms): 182 to 263 s each on 32 vCPUs (AMD EPYC, Intel Xeon).", "r²SCAN+rVV10 single point of a capacitor in VASP, with Bader charges by critic2 (19 atoms): 80 s on 32 vCPUs (Intel Xeon).", "PBEsol, LDA, RPBE single points of a capacitor in VASP (19 atoms): 70 s on 32 vCPUs (AMD EPYC).", "PBEsol single point of a capacitor in VASP (19 atoms): 92 s on 32 vCPUs (Intel Xeon).", "r²SCAN+rVV10 single point of a capacitor with spin in VASP (19 atoms): 138 s on 32 vCPUs (AMD EPYC).", "TASK single point of a capacitor in VASP (19 atoms): 61 s on 32 vCPUs (AMD EPYC).", "r²SCAN+rVV10 band edges and Berry phase of a crystal that repeats the film's middle in VASP (4 atoms): 49 s on 32 vCPUs (AMD EPYC)."]}